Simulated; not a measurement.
{"material": "amorphous B₅₅N₂₃H₂₂ at 2.413 g/cm³", "nominal_atomic_percent": {"B": 55.0, "H": 22.0, "N": 23.0}, "how_its_cells_were_made": "Learned potentials (NEPs) cooled 6 melts of about 118 atoms (starting temperature 3400 to 3900 K) at 7.4 to 130 K/ps, at the stated density. Of several coolings of each, the amorphous one of lowest energy was annealed by the learned potential PET-MAD. The amorphous ones were 6 from NEP89. VASP, in r²SCAN+rVV10 without spin, then relaxed each glass's atoms at 0 K. Springs hindered gas molecules from forming while it was hot. The density is an input. So fast a quench leaves far more dangling bonds than a real film has, and the composition may really crystallise or unmix.", "cell": "Number 5 of 6. One cell's values scatter about the glass's.", "atoms_in_the_cell": {"B": 65, "H": 26, "N": 27}, "structure": {"method": "A learned potential's quench, last relaxed in r²SCAN+rVV10 by our DFT code.", "cubic_cell_side_angstrom": 9.133, "positions_angstrom": {"B": [[4.41, 3.97, 3.0], [0.72, 6.87, 0.55], [9.11, 6.87, 6.39], [7.38, 3.92, 6.41], [5.8, 7.21, 2.77], [1.89, 3.59, 3.43], [3.64, 2.41, 4.76], [7.46, 5.42, 8.74], [4.19, 6.42, 2.5], [8.3, 6.2, 0.94], [1.83, 5.18, 4.27], [5.86, 7.97, 7.49], [0.53, 8.45, 6.39], [4.25, 8.46, 5.74], [3.45, 5.89, 4.72], [8.54, 5.53, 2.53], [6.53, 2.05, 7.87], [0.21, 5.63, 4.11], [8.51, 7.05, 3.79], [6.13, 2.24, 3.73], [1.5, 5.54, 6.95], [4.87, 5.83, 7.94], [4.12, 2.36, 8.68], [1.31, 5.06, 2.75], [8.41, 8.55, 2.83], [3.29, 2.17, 1.86], [4.56, 8.04, 1.85], [7.99, 6.09, 5.29], [5.67, 7.99, 4.46], [2.56, 6.5, 3.36], [1.65, 7.17, 6.32], [8.38, 1.45, 0.43], [3.52, 7.97, 8.25], [5.19, 6.16, 4.12], [8.56, 4.38, 5.16], [1.04, 9.1, 2.48], [7.49, 7.03, 2.32], [0.1, 8.33, 1.27], [5.93, 1.98, 1.24], [6.36, 5.82, 5.79], [2.93, 7.64, 2.21], [7.67, 1.02, 2.88], [3.08, 0.03, 4.78], [4.58, 6.85, 5.55], [0.66, 5.3, 1.2], [0.89, 1.66, 2.37], [1.65, 2.24, 9.13], [2.19, 8.19, 3.66], [4.83, 3.7, 6.71], [0.97, 4.2, 5.88], [8.25, 8.09, 7.39], [1.83, 8.11, 1.02], [2.64, 4.7, 5.69], [9.08, 2.35, 7.32], [5.42, 8.99, 2.95], [5.73, 4.61, 4.4], [8.62, 2.97, 4.23], [8.9, 5.19, 6.67], [1.19, 1.66, 5.07], [3.65, 9.1, 3.03], [4.72, 0.3, 4.44], [8.55, 7.16, 8.7], [2.51, 2.46, 6.73], [0.53, 8.43, 3.96], [2.84, 7.52, 5.26]], "H": [[4.39, 4.68, 7.56], [6.04, 7.77, 8.66], [6.94, 8.94, 6.01], [5.85, 5.94, 0.75], [8.71, 0.06, 0.47], [7.74, 4.67, 2.69], [1.64, 8.33, 7.05], [4.51, 0.54, 7.49], [4.55, 4.75, 1.08], [8.52, 0.55, 5.13], [0.79, 6.91, 8.47], [1.69, 5.18, 8.06], [0.09, 8.97, 7.56], [4.78, 8.45, 0.77], [6.77, 8.04, 4.84], [6.63, 0.36, 9.06], [3.04, 4.85, 1.69], [3.25, 0.92, 2.42], [0.72, 4.39, 0.44], [8.31, 2.83, 1.88], [5.87, 4.37, 0.19], [2.39, 0.48, 8.64], [6.46, 3.08, 1.31], [7.5, 1.91, 5.97], [5.41, 1.76, 5.71], [3.04, 6.14, 9.02]], "N": [[2.76, 2.35, 8.17], [5.97, 5.36, 9.05], [0.37, 0.28, 5.21], [3.78, 6.6, 8.5], [3.49, 3.44, 5.98], [5.76, 3.65, 3.36], [2.51, 8.67, 8.93], [8.57, 1.84, 1.84], [4.43, 2.18, 0.91], [2.64, 1.37, 5.29], [6.15, 1.17, 2.53], [7.0, 8.75, 7.0], [5.5, 6.55, 6.78], [7.87, 4.73, 7.62], [1.03, 2.68, 6.35], [3.33, 3.01, 3.33], [4.46, 8.69, 7.26], [7.59, 2.01, 4.09], [0.26, 2.0, 8.63], [5.05, 1.73, 4.76], [0.87, 2.49, 3.77], [7.62, 2.4, 6.88], [6.85, 1.36, 0.04], [5.23, 2.6, 7.69], [1.93, 2.21, 1.37], [5.97, 4.26, 5.89], [4.04, 4.98, 1.92]]}}, "density": {"method": "It's an input.", "g_per_cm3": 2.41}, "pressure": {"method": "The static pressure at that density, in r²SCAN+rVV10 by our DFT code.", "known_error": "It was within 1.5 GPa of VASP's in 19 films. It depends on the quench, and isn't a prediction of a deposited film's stress.", "gpa": 6.6}, "thermal_conductivity": {"method": "Calculated by the harmonic theory of Allen and Feldman, in r²SCAN+rVV10 without spin, by our plane-wave PAW DFT code. That relaxed the cell's atoms again at its volume, to 0.003 eV/Å, and found its force constants by perturbation theory, at 500 eV and the k-point (¼, ¼, ¼). They were interpolated to 4×4×4 wavevectors, with the long-ranged forces of the Born charges. A mode's diffusivity sums its couplings to the others by the heat flux, and we gave that sum's delta function a Gaussian's standard deviation of 2.2 meV, which is four spacings of the lower half of the modes. The modes have Bose–Einstein statistics, and the structure is frozen at every temperature. Anharmonicity, the long free paths of sound waves, any electrons' heat and a film's interfaces are left out.", "known_error": "It failed its check, and can read far too low. For 17 films of silicon nitride, silicon and carbon at room temperature, it gave a median 0.7 of the measured value, and 0.4 to 1.0 for eight in ten. It told them apart no better than one constant does. Hydrogenated silicon came out at a third of the measured value, and a bulk diamond-like carbon at under a tenth. Three carbon films read 0.8 to 1.5 at room temperature, and 0.4 to 0.9 at 100 K.", "cautions": ["Some of these results are doubtful; see the notes after them."], "at_300_k_w_per_m_k": 1.62, "along_x_y_and_z_at_300_k_w_per_m_k": [2.07, 1.33, 1.45], "by_temperature_w_per_m_k": {"100 K": 0.443, "150 K": 0.795, "200 K": 1.12, "250 K": 1.39, "300 K": 1.62, "400 K": 1.94, "500 K": 2.14, "600 K": 2.27}, "notes_on_the_results": {"cautions": ["In this cell, halving or doubling the Gaussian changes the value at 100 K by 30%."]}}, "dielectric_response": {"method": "Perturbation theory in r²SCAN+rVV10 by our DFT code, on a shifted 2×2×2 mesh, with the ions' part from the harmonic modes at Γ. One soft mode can dominate that part in a cell.", "known_error": "These weren't checked against measurements, and defect levels in a quenched cell's gap can inflate them. In 16 cells the electronic constant was a median 7% above that of a method in VASP, and the static one 11%.", "electronic_dielectric_constant": 7.38, "static_dielectric_constant": 11.6, "mean_born_charges_e": {"B": 0.86, "H": 0.05, "N": -2.11}}, "run_times": ["r²SCAN+rVV10 relaxation, perturbation theory with a field and Allen–Feldman sums in our DFT code (118 atoms): 442 s on 16 vCPUs (AMD EPYC)."]}